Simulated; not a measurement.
{"property": "hyperfine couplings of a paramagnetic defect, as ESR and ENDOR would see them", "host": "bulk hexagonal BN", "formula": "BN", "defect": "C on a site of N next to O on a site of N", "symbol": "C_N–O_N", "charge": 1, "spin_S": "1/2", "method": "Every coupling is calculated by DFT, and not measured, in the plane-wave PAW program VASP 6.6.1 (a patched build), with the tensors as in Szász, Hornos, Marsman and Gali (Phys. Rev. B 88, 075202). Each is under its method's name: the screened hybrid HSE06; DD-PBE0, an unscreened hybrid with a share of 1/ε∞ = 0.262 of exact exchange (with ε∞ from r²SCAN in our DFT code); the meta-GGA r²SCAN; or the GGA PBEsol. With less exact exchange a trapped carrier tends to spread further. The cell has 168 sites, on the measured lattice (Wyckoff, Crystal Structures, volume 1, 1963), with the Γ point alone, a cutoff of 400 eV and the PAW files B, C, N and O. The starting structure and the spin came from an earlier search over sites, shapes and spins, in r²SCAN and HSE06 in our DFT code. HSE06 relaxed it at that spin, aiming at forces under 0.05 eV/Å. Each method was then made self-consistent at that one structure and spin, from HSE06's orbitals. The contact term includes VASP's perturbative term for the core's polarisation at B, C, N and O, which VASP finds with a GGA's potential in every method. The calculation is scalar-relativistic, with no spin–orbit coupling, and so has no g shift and no orbital term. It has no vibrations either. Nuclear spins, moments and abundances are from EasySpin's table, after Stone (IAEA INDC(NDS)-0658 and 0650).", "lab_check": "For nuclei other than transition-metal guests' own, the method passed its check against 73 measured couplings of 45 centres: HSE06's median error in a coupling's size was 7%, with 65 within 30%. DD-PBE0's was 7%, r²SCAN's 10% and PBEsol's 19%. HSE06's median error in 16 measured quadrupole couplings' sizes was 8%, and 58 of 71 centres had the point group of their source's model. Signs weren't checked, and many of the measured values were read from abstracts or from others' tables. Another 8 measured centres have no finished calculation.", "known_error": "In tests in HSE06 on a few centres, the largest coupling of the atom with the most spin changed by up to 7% in a cell twice as large (5 centres, in SiC, AlN, Si₃N₄ and HfO₂), by up to 3% with a higher cutoff and finer grids (9 centres), and by under 1% when relaxed further (10). In the first two of those tests, weaker couplings changed by up to 11% and 6%. All of those were at the Γ point. For five more centres in smaller cells of InGaZnO₄, In₂O₃ and ZnO, three of them at a mean-value point, the higher cutoff and finer grids changed none by over 4%. In narrower gaps the spin reaches further, and the errors are larger: for Se⁺ in Si, in PBEsol, 512 sites on a mesh changed the nearest Si's coupling by about 20%, and a weaker one by over a factor of two. Each PAW file was tested on a few small radicals or free ions, against all-electron X2C in PySCF in the same functional, with the coupling's operator by our own code. Each isotope below has VASP's error in a for the worst test with s-like spin, and for the worst with pure p or d spin, whose a comes from polarisation alone, where there was such a test. Those errors are percentages of the all-electron HSE06 value, and a positive one lies on the side away from zero. With p or d spin, much of r²SCAN's and PBEsol's difference from HSE06 in a is this error in the core's treatment, so b and the atoms' spins compare the functionals more fairly. The field gradients weren't tested in that way. Quadrupole couplings of B, Zn, Ga, Ge and In may be somewhat off. Searching 61 defects again, with three times the random moves, found a lower state at 7 of their 183 stable charges (4%).", "definitions": "Couplings are for H = S·A·I, with the state's whole spin S, and include the sign of the isotope's magnetic moment. The isotropic part a is the contact term. The axial part b is half of the dipolar principal value of largest size, so an axial tensor has a + 2b along its axis and a − b across it. At g = 2, 28.0 MHz splits a line by 1 mT. Vzz is the electric field gradient's principal value of largest size, and η is |Vxx − Vyy|/|Vzz|. In the methods other than HSE06, b and Vzz are from the principal values whose axes lie nearest to HSE06's. An atom's spin is the net spin, in electrons, of all the space that is nearer to it than to any other atom, so a vacancy's is shared among its neighbours. The parts by angular momentum are those within its PAW sphere, which misses much of a diffuse orbital and can take in some of a neighbour's. Places are in Å from the defect's middle. They and the axes are in the Cartesian frame of the primitive cell below. A small v is a vacancy.", "structure_in_HSE06": {"in_words": "One C lies on a 3-fold site of N, with 3 B at 1.49 to 1.52 Å. One O lies on a 3-fold site of N, with 3 B at 1.47 to 1.50 Å. Those two atoms are 2.54 Å apart.", "atoms_as_element_x_y_z_spin": ["C 0.63 1.10 0.00 0.60", "O -0.63 -1.10 0.00 0.01", "B -0.62 -2.57 0.00 0.00", "B 0.67 -0.39 0.00 0.06", "B -1.91 -0.32 0.00 0.00", "B -0.67 1.87 0.00 0.03", "B 1.95 1.86 0.01 0.03"]}, "spin_on_all_atoms_by_element": {"HSE06": {"B": 0.14, "C": 0.6, "N": 0.26, "O": 0.01}, "DD-PBE0": {"B": 0.14, "C": 0.6, "N": 0.25, "O": 0.01}, "r²SCAN": {"B": 0.11, "C": 0.57, "N": 0.31, "O": 0.01}, "PBEsol": {"B": 0.14, "C": 0.49, "N": 0.36, "O": 0.01}}, "isotopes": {"¹³C": {"I": "1/2", "γ/2π_MHz/T": 10.708, "natural_abundance_percent": 1.07, "tests_on_radicals": {"with s-like spin": {"all_electron_a_in_HSE06_MHz": 288, "VASP's_error_percent": {"HSE06": 1, "r²SCAN": 9, "PBEsol": 5}}, "with pure p spin": {"all_electron_a_in_HSE06_MHz": 83.2, "VASP's_error_percent": {"HSE06": 5, "r²SCAN": 40, "PBEsol": 19}}, "VASP's_error_in_b_in_HSE06_percent": 3}}, "¹⁷O": {"I": "5/2", "γ/2π_MHz/T": -5.774, "Q_barn": -0.0256, "natural_abundance_percent": 0.038, "tests_on_radicals": {"with s-like spin": {"all_electron_a_in_HSE06_MHz": -275, "VASP's_error_percent": {"HSE06": 3, "r²SCAN": 15, "PBEsol": 6}}, "with pure p spin": {"all_electron_a_in_HSE06_MHz": -58.8, "VASP's_error_percent": {"HSE06": 5, "r²SCAN": 69, "PBEsol": 19}}, "VASP's_error_in_b_in_HSE06_percent": 2}}, "¹¹B": {"I": "3/2", "γ/2π_MHz/T": 13.663, "Q_barn": 0.04059, "natural_abundance_percent": 80.1, "tests_on_radicals": {"with s-like spin": {"all_electron_a_in_HSE06_MHz": 375, "VASP's_error_percent": {"HSE06": 1, "r²SCAN": 2, "PBEsol": 4}}, "with pure p spin": {"all_electron_a_in_HSE06_MHz": -22.0, "VASP's_error_percent": {"HSE06": 99, "r²SCAN": -81, "PBEsol": 5}}, "VASP's_error_in_b_in_HSE06_percent": 2}}, "¹⁴N": {"I": "1", "γ/2π_MHz/T": 3.078, "Q_barn": 0.02044, "natural_abundance_percent": 99.632, "tests_on_radicals": {"with s-like spin": {"all_electron_a_in_HSE06_MHz": 127, "VASP's_error_percent": {"HSE06": 2, "r²SCAN": 13, "PBEsol": 5}}, "with pure p spin": {"all_electron_a_in_HSE06_MHz": 26.2, "VASP's_error_percent": {"HSE06": 6, "r²SCAN": 67, "PBEsol": 22}}, "VASP's_error_in_b_in_HSE06_percent": 3}}}, "about_the_shells": "No symmetry was imposed on the runs. The approximate point group has those of the crystal's operations that keep the nearby atoms within 0.07 Å (0.2 Å in a flexible network, if its bonds match), and the main spins and their couplings within 15%, in HSE06 or on a mesh if one was run. Spins and tensors are averaged over it, since the supercell and its k-point often have less symmetry than the defect. Where they split like nuclei by more than that, the group found is too low. A shell is the nuclei of one element that lie about as far from the defect's middle and whose principal values match within about 5% of the largest, by symmetry or by chance. Its values are their mean, and its place, neighbours and axis are those of one of them. Only the defect's own atoms, those with the most spin and the most strongly coupled are given, and none that lies nearly as close to the defect's image in the next cell. The values are for one frozen structure, whose spin can be gathered on fewer atoms than ESR finds. A real centre that hops or tunnels between like distortions shows their average, and one on another of the host's sites may differ.", "approximate_point_group": "Cs", "shells": [{"nucleus": "¹³C", "count": 1, "role": "the defect's own and the one with the most spin in HSE06", "place_Å": "0.63 1.10 0.00", "neighbours": "3 B at 1.49 to 1.52 Å", "spin_on_each_atom": {"HSE06": 0.598, "DD-PBE0": 0.603, "r²SCAN": 0.575, "PBEsol": 0.487}, "spin_in_its_sphere_in_HSE06": {"s": 0.014, "p": 0.299}, "isotropic_a_MHz": {"HSE06": 29.4, "DD-PBE0": 29.6, "r²SCAN": 66.1}, "core's_part_of_a_in_HSE06_MHz": -60.0, "axial_b_MHz": {"HSE06": 54.0, "DD-PBE0": 54.4, "r²SCAN": 53.4, "PBEsol": 44.1}, "principal_values_in_HSE06_MHz": [137, -24.7, -24.6], "axis_of_b_in_HSE06": "0.00 0.00 1.00"}, {"nucleus": "¹⁷O", "count": 1, "role": "the defect's own", "place_Å": "-0.63 -1.10 0.00", "from_the_nearest_atom_with_the_most_spin_Å": 2.54, "neighbours": "3 B at 1.47 to 1.50 Å", "spin_on_each_atom": {"HSE06": 0.006, "DD-PBE0": 0.006, "r²SCAN": 0.007, "PBEsol": 0.007}, "spin_in_its_sphere_in_HSE06": {"p": 0.005}, "isotropic_a_MHz": {"HSE06": 0.34, "DD-PBE0": 0.34, "r²SCAN": -0.5, "PBEsol": 1.0}, "core's_part_of_a_in_HSE06_MHz": 0.93, "axial_b_MHz": {"HSE06": -1.07, "DD-PBE0": -1.06, "r²SCAN": -1.09, "PBEsol": -1.12}, "principal_values_in_HSE06_MHz": [1.89, -1.79, 0.92], "axis_of_b_in_HSE06": "0.00 0.00 1.00", "quadrupole_coupling_eQVzz/h_MHz": {"HSE06": 5.1, "DD-PBE0": 5.1, "r²SCAN": 4.78, "PBEsol": 4.7}, "η_in_HSE06": 0.21}, {"nucleus": "¹¹B", "count": 1, "place_Å": "0.67 -0.39 0.00", "from_the_nearest_atom_with_the_most_spin_Å": 1.49, "neighbours": "1 N at 1.40 Å, 1 C at 1.49 Å and 1 O at 1.49 Å", "spin_on_each_atom": {"HSE06": 0.06, "DD-PBE0": 0.06, "r²SCAN": 0.051, "PBEsol": 0.056}, "spin_in_its_sphere_in_HSE06": {"s": -0.003, "p": 0.018}, "isotropic_a_MHz": {"HSE06": -21.3, "DD-PBE0": -21.3, "r²SCAN": -21.8, "PBEsol": -15.7}, "core's_part_of_a_in_HSE06_MHz": -3.18, "axial_b_MHz": {"HSE06": -3.02, "DD-PBE0": -3.03, "r²SCAN": -2.75, "PBEsol": -2.77}, "principal_values_in_HSE06_MHz": [-27.3, -20.8, -15.8], "quadrupole_coupling_eQVzz/h_MHz": {"HSE06": -3.96, "DD-PBE0": -3.98, "r²SCAN": -4.02, "PBEsol": -3.72}, "η_in_HSE06": 0.81}, {"nucleus": "¹¹B", "count": 1, "place_Å": "-0.67 1.87 0.00", "from_the_nearest_atom_with_the_most_spin_Å": 1.51, "neighbours": "2 N at 1.43 to 1.44 Å and 1 C at 1.51 Å", "spin_on_each_atom": {"HSE06": 0.028, "DD-PBE0": 0.028, "r²SCAN": 0.02, "PBEsol": 0.026}, "spin_in_its_sphere_in_HSE06": {"s": -0.004, "p": 0.001}, "isotropic_a_MHz": {"HSE06": -19.4, "DD-PBE0": -19.5, "r²SCAN": -21.0, "PBEsol": -14.5}, "core's_part_of_a_in_HSE06_MHz": -0.05, "axial_b_MHz": {"HSE06": -1.82, "DD-PBE0": -1.83, "r²SCAN": -1.59, "PBEsol": -1.58}, "principal_values_in_HSE06_MHz": [-23.0, -18.0, -17.2], "axis_of_b_in_HSE06": "0.54 0.84 0.00", "quadrupole_coupling_eQVzz/h_MHz": {"HSE06": 4.13, "DD-PBE0": 4.16, "r²SCAN": 4.16, "PBEsol": 3.85}, "η_in_HSE06": 0.23}, {"nucleus": "¹¹B", "count": 1, "place_Å": "1.95 1.86 0.01", "from_the_nearest_atom_with_the_most_spin_Å": 1.52, "neighbours": "2 N at 1.43 Å and 1 C at 1.52 Å", "spin_on_each_atom": {"HSE06": 0.025, "DD-PBE0": 0.025, "r²SCAN": 0.018, "PBEsol": 0.023}, "spin_in_its_sphere_in_HSE06": {"s": -0.003}, "isotropic_a_MHz": {"HSE06": -19.0, "r²SCAN": -20.6, "PBEsol": -14.2}, "core's_part_of_a_in_HSE06_MHz": 0.03, "axial_b_MHz": {"HSE06": -1.7, "DD-PBE0": -1.71, "r²SCAN": -1.46, "PBEsol": -1.45}, "principal_values_in_HSE06_MHz": [-22.4, -17.8, -16.8], "axis_of_b_in_HSE06": "-0.53 0.85 0.00", "quadrupole_coupling_eQVzz/h_MHz": {"HSE06": 4.1, "DD-PBE0": 4.12, "r²SCAN": 4.13, "PBEsol": 3.82}, "η_in_HSE06": 0.13}, {"nucleus": "¹⁴N", "count": 1, "place_Å": "1.89 -1.09 0.00", "from_the_nearest_atom_with_the_most_spin_Å": 2.53, "neighbours": "3 B at 1.40 to 1.48 Å", "spin_on_each_atom": {"HSE06": 0.046, "DD-PBE0": 0.046, "r²SCAN": 0.05, "PBEsol": 0.051}, "spin_in_its_sphere_in_HSE06": {"s": 0.001, "p": 0.033}, "isotropic_a_MHz": {"HSE06": 1.53, "DD-PBE0": 1.51, "r²SCAN": 2.87, "PBEsol": 0.63}, "core's_part_of_a_in_HSE06_MHz": -2.55, "axial_b_MHz": {"HSE06": 2.52, "DD-PBE0": 2.5, "r²SCAN": 2.69, "PBEsol": 2.71}, "principal_values_in_HSE06_MHz": [6.57, -1.28, -0.69], "axis_of_b_in_HSE06": "0.00 0.00 1.00", "quadrupole_coupling_eQVzz/h_MHz": {"HSE06": -0.42, "DD-PBE0": -0.41, "r²SCAN": -0.48, "PBEsol": -0.57}, "η_in_HSE06": 0.24}, {"nucleus": "¹⁴N", "count": 1, "place_Å": "-1.89 1.10 0.00", "from_the_nearest_atom_with_the_most_spin_Å": 2.52, "neighbours": "3 B at 1.42 to 1.46 Å", "spin_on_each_atom": {"HSE06": 0.028, "DD-PBE0": 0.027, "r²SCAN": 0.031, "PBEsol": 0.031}, "spin_in_its_sphere_in_HSE06": {"s": 0.001, "p": 0.02}, "isotropic_a_MHz": {"HSE06": 0.89, "DD-PBE0": 0.89, "r²SCAN": 1.82, "PBEsol": 0.35}, "core's_part_of_a_in_HSE06_MHz": -1.55, "axial_b_MHz": {"HSE06": 1.48, "DD-PBE0": 1.47, "r²SCAN": 1.64, "PBEsol": 1.64}, "principal_values_in_HSE06_MHz": [3.85, -0.87, -0.3], "axis_of_b_in_HSE06": "0.00 0.00 1.00", "quadrupole_coupling_eQVzz/h_MHz": {"HSE06": -0.55, "DD-PBE0": -0.54, "r²SCAN": -0.62, "PBEsol": -0.68}, "η_in_HSE06": 0.56}, {"nucleus": "¹⁴N", "count": 1, "place_Å": "-0.64 3.30 0.01", "from_the_nearest_atom_with_the_most_spin_Å": 2.53, "neighbours": "3 B at 1.43 to 1.46 Å", "spin_on_each_atom": {"HSE06": 0.027, "DD-PBE0": 0.027, "r²SCAN": 0.03, "PBEsol": 0.03}, "spin_in_its_sphere_in_HSE06": {"s": 0.001, "p": 0.019}, "isotropic_a_MHz": {"HSE06": 0.78, "DD-PBE0": 0.77, "r²SCAN": 1.6, "PBEsol": 0.25}, "core's_part_of_a_in_HSE06_MHz": -1.49, "axial_b_MHz": {"HSE06": 1.43, "DD-PBE0": 1.42, "r²SCAN": 1.57, "PBEsol": 1.53}, "principal_values_in_HSE06_MHz": [3.64, -0.92, -0.38], "axis_of_b_in_HSE06": "0.00 0.00 1.00", "quadrupole_coupling_eQVzz/h_MHz": {"HSE06": -0.39, "DD-PBE0": -0.38, "r²SCAN": -0.44, "PBEsol": -0.54}, "η_in_HSE06": 0.35}], "agreement_between_methods": {"about": "Each is against HSE06. The overlap is 1 − Σ|s − s′|/Σ(|s| + |s′|) over all atoms, and is 1 where their spins are the same. The counts and the mean are over the shells above that have a principal value of 5 MHz or more in HSE06, and the mean is of the changes' sizes, in the principal value whose axis lies nearest to that of HSE06's largest. DD-PBE0 has nearly HSE06's share of exact exchange in this host, so their agreement is little test.", "DD-PBE0": {"overlap_of_the_atoms'_spins": 0.99, "shells_with_the_same_sign_of_a": "5 of 5", "same_strongest_shell": true, "mean_change_in_the_largest_principal_value_percent": 1}, "r²SCAN": {"overlap_of_the_atoms'_spins": 0.95, "shells_with_the_same_sign_of_a": "5 of 5", "same_strongest_shell": true, "mean_change_in_the_largest_principal_value_percent": 12}, "PBEsol": {"overlap_of_the_atoms'_spins": 0.88, "shells_with_the_same_sign_of_a": "5 of 5", "same_strongest_shell": true, "mean_change_in_the_largest_principal_value_percent": 20}}, "host_crystal": {"space_group": "P6_3/mmc", "primitive_cell_Å": ["2.5040 0.0000 0.0000", "-1.2520 2.1685 0.0000", "0.0000 0.0000 6.6610"], "supercell_matrix": [[-2, 3, -1], [-2, 3, 1], [5, 3, -1]], "nearest_image_Å": 12.8}, "run_times": ["a rough start in PBEsol or PBEsol+U, an HSE06 relaxation, and the couplings in HSE06 and then in the three other methods, in VASP (168 atoms): 1,757 s on 16 vCPUs (Intel Xeon)."]}